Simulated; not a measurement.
{"formula": "LiGaS2", "space_group": "Pna2_1", "property": "second-order optical susceptibility", "method": {"name": "r²SCAN perturbation theory to third order, for the electrons at low frequency with the ions held", "program": "The DFT code, with our own scripts for the figures over directions", "known_error": "In our tests on 17 crystals with gaps over 1.5 eV in r²SCAN, a main entry was typically 15% from the one measured with infrared light and at worst 3 times it, in NaNO₂, and small entries were far rougher."}, "notes": ["The response has local fields but no excitons, and keeps r²SCAN's own gap, which is about 3.7 eV on its k-mesh, though a mesh can miss the band edges.", "d is half of χ⁽²⁾, in Voigt's notation with x, y and z along a, b and c. Symmetry, and Kleinman's at low frequency, gives the entries that aren't listed, and all change sign in the inverted crystal.", "A powder's d is Kurtz and Perry's root mean square over orientations, which ignores phase matching. The largest d is a size, without its sign.", "The remaining notes are on the crystal's structure and ground state.", "The gap in r²SCAN is typically 20 to 30% too narrow, by our tests."], "structure": {"cell": {"a": 6.532, "b": 7.87, "c": 6.244}, "sites": [["Li", "4a", 0.0854, 0.1224, 0], ["Ga", "4a", 0.0734, 0.626, 0.0037], ["S", "4a", 0.0663, 0.6163, 0.3699], ["S", "4a", 0.0944, 0.1363, 0.3892]], "relaxed_in": "r²SCAN", "starting_structure": "a measured one from the Crystallography Open Database"}, "values": {"powder_d_pm_per_V": 4.83, "largest_d_with_pump_and_harmonic_polarised_alike_pm_per_V": 9.48, "light_polarised_for_that_d": "along c", "d_pm_per_V": {"d33": 9.48, "d31": -4.51, "d32": -3.84}, "refractive_indices_for_light_polarised": {"along a": 2.144, "along b": 2.104, "along c": 2.145}, "miller_ratio_pm_per_V": 0.109}, "ground_state": {"method": "r²SCAN", "program": "dft", "energy_above_hull_meV_per_atom": 0, "magnetic_order": "none"}, "notes_on_the_results": {"notes": ["Miller's ratio is the powder's d over the cube of the mean linear susceptibility. The run bounds its own numerical error at 0.01 pm/V in an entry of d."]}, "run_times": {"this_property": ["r²SCAN DFPT Raman tensors and χ⁽²⁾ with their ground state (16 atoms, 18 k-points, 48-point k-mesh for the density and further k-points of its own for the field's response): 2.1 min on 16 vCPUs (AMD EPYC)."]}}